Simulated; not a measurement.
{"formula": "K2NaRhF6", "space_group": "Fm-3m", "property": "dielectric response", "method": {"name": "r²SCAN perturbation theory, at 0 K", "program": "dft"}, "notes": ["The indices and the reflectance, at normal incidence, hold well below the gap and above the vibrations, and the polarisability is by Clausius and Mossotti's relation.", "Tensors have x along a and y in the plane of a and b, and a Born tensor is that of the atom at its site's listed position, with a row for each direction of the field.", "The listed frequencies are harmonic, at Γ and transverse, with each degenerate set given once, and a negative one is imaginary. Stability away from Γ wasn't calculated.", "The remaining notes are on the crystal's structure and ground state.", "In our tests on compounds of Rh, Ir, Pd, Pt or Au with oxygen or a halogen, the gap in r²SCAN was typically 30 to 50% narrower than HSE06's, which may itself be too wide."], "caution": "Some of these results are doubtful; see the notes after them.", "values": {"static_permittivity": null, "electronic_permittivity": 2.24, "ionic_permittivity": null, "refractive_index": 1.5, "principal_refractive_indices": [1.495, 1.495, 1.495], "birefringence": 0.0, "reflectance_below_the_gap": 0.039, "electronic_polarisability_Å3_per_formula_unit": 10.1, "static_permittivity_tensor": null, "electronic_permittivity_tensor": [[2.24, 0, 0], [0, 2.24, 0], [0, 0, 2.24]], "born_charges_e": [{"site": "K", "mean": 1.18}, {"site": "Na", "mean": 1.23}, {"site": "Rh", "mean": 2.35}, {"site": "F", "mean": -0.99, "tensor": [[-1.65, 0, 0], [0, -0.66, 0], [0, 0, -0.66]]}], "infrared_active_frequencies_cm-1": [97, 234, 289, 541], "permittivity_that_each_adds": null, "other_optical_frequencies_cm-1": [-48, 104, 203, 203, 522, 572], "highest_polar_longitudinal_frequency_cm-1": 597}, "structure": {"cell": {"a": 8.329}, "sites": [["K", "8c", 0.25, 0.25, 0.25], ["Na", "4a", 0, 0, 0], ["Rh", "4b", 0.5, 0.5, 0.5], ["F", "24e", 0.2626, 0, 0]], "relaxed_in": "r²SCAN", "starting_structure": "a measured one from the Crystallography Open Database"}, "ground_state": {"method": "r²SCAN", "program": "dft", "energy_above_hull_meV_per_atom": 0, "magnetic_order": "none"}, "notes_on_the_results": {"notes": ["The static permittivity is too unsure to count as a result. A vibration at Γ is imaginary, at 48i cm⁻¹, so in r²SCAN the crystal would distort, unless zero-point motion or heat holds it. The ions' response holds only at a minimum. Moving the atoms along the vibration at 48i cm⁻¹ would lower the space group to I4/m, R-3 or C2/m, or further, depending on how its components are combined. As calculated, the static permittivity would be 7.12.", "The lowest optical vibration's kinetic energy is 100% F, and the highest one's 100% F.", "The structure's symmetry forbids piezoelectricity."], "on_the_method": {"known_error": "In our tests against measurements, in r²SCAN, electronic permittivities under 5, in transition metals' compounds, were typically 10% off (4 crystals)."}}, "run_times": {"this_property": ["r²SCAN DFPT Γ-point phonons, permittivity and Born charges with their ground state (10 atoms, 5×5×5 k-mesh, further k-points of its own for the field's response): 18 s on 16 vCPUs (AMD EPYC)."]}}